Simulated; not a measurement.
{"formula": "Pr5Ni6In11", "space_group": "Cmmm", "property": "Bader charges", "method": {"name": "r²SCAN, with Bader's analysis of the density", "program": "our DFT code", "known_error": "In our tests on ten compounds of lanthanides with 4f in the core, our DFT code's charge on the lanthanide was 0.03 to 0.08 e higher than VASP's, and no other element's differed by more."}, "notes": ["Sites are numbered by element in the order of the structure's list, and are given only where an element's atoms differ by 0.05 e or more.", "A Bader charge is not an oxidation state: in a salt it's usually smaller, and in an alloy it also counts how the atoms share the space.", "Our own script averages the atoms' charges, and gives any maximum of the density on a bond between two like atoms of a non-metal or metalloid to those atoms.", "Electrons between the atoms, as in an electride, count as an atom's unless the density has a maximum there.", "The remaining notes are on the crystal's structure and ground state.", "Pr is calculated as trivalent, with its 4f electrons held in the core, so their moment and levels are left out. Its PAW file is pslibrary's, regenerated with an added f projector that was set by agreement with VASP."], "structure": {"cell": {"a": 14.638, "b": 14.64, "c": 4.417}, "sites": [["Pr", "2a", 0, 0, 0], ["Pr", "8q", 0.1378, 0.3273, 0.5], ["Ni", "4i", 0, 0.4084, 0], ["Ni", "8q", 0.083, 0.1384, 0.5], ["In", "2c", 0.5, 0, 0.5], ["In", "4g", 0.339, 0, 0], ["In", "4h", 0.1931, 0, 0.5], ["In", "4i", 0, 0.2259, 0], ["In", "8p", 0.1906, 0.1555, 0]], "relaxed_in": "r²SCAN", "starting_structure": "a calculated one from the Materials Project"}, "values": {"mean_charges_e": {"Pr": 1.4, "Ni": -0.7, "In": -0.26}, "charges_of_unlike_sites_e": {"Pr1": 1.55, "Pr2": 1.37, "In1": -0.18, "In2": -0.32, "In3": -0.15, "In4": -0.17, "In5": -0.35}, "mean_basin_volumes_Å3": {"Pr": 21.8, "Ni": 17.3, "In": 23.7}}, "ground_state": {"method": "r²SCAN", "program": "our DFT code", "energy_above_hull_meV_per_atom": 0, "magnetic_order_without_4f_moments": "none"}, "run_times": {"this_property": ["Our DFT code, r²SCAN single point with Bader charges (22 atoms, 192 k-points): 34 s on 16 vCPUs (AMD EPYC)."]}}